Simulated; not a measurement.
{"formula": "BaNi2N4", "space_group": "Cmmm", "property": "orbital make-up of the electronic states", "method": {"name": "r²SCAN, with Löwdin's projections of the states", "program": "our DFT code", "known_error": "In our tests on 61 crystals, our DFT code and VASP agreed within 0.05 eV on a centre and 1 point on a share nine times in ten, but another choice of orbitals often changes a share by 10 to 60% of itself, and typically moves a centre by 0.1 eV, or by 0.3 for an early metal's d and 0.7 for a metal's p."}, "notes": ["Our DFT code projects the states on free atoms' orbitals, made orthogonal by Löwdin's method, and our own script averages over energy, so counts and shares are approximate.", "A shell's centre is the mean energy of the middle 80% of its filled states, over all its element's atoms, and its marks are the means around their 10% and 90% points. Its count includes its share of the bonds, so a formally empty shell has one too.", "What a shell has below the lowest energy that is counted, as in the 2s bands of N, O and F, is left out, so its count can be short.", "Energies are from the Fermi level, and states are counted down to −12 eV, or −17 for Ba 5p. A shell may have gaps between its marks, so its centre is a mean and needn't be a level. Weight in a distant band can pull a mark far out, and the centre too.", "Densities of states are of both spins, and are converged to about 5%, except beside narrow peaks and in dips. Those at the Fermi level are averaged over about 0.1 eV, so beside a steep edge they take in its tail.", "The rest of the states lies in shells that aren't named, such as most elements' outer s, or in no orbital, as between the atoms. Most metals' empty p shells aren't projected on, so their neighbours' counts and shares take in part of that weight.", "The empty d shell of Ba is projected on for the shares, and not for the counts.", "The d shell of Ba is wide enough to take in part of the neighbours' states, so its weight at the Fermi level can be too high.", "These states are calculated without spin–orbit coupling, which would split Ba 5p."], "structure": {"cell": {"a": 4.853, "b": 9.332, "c": 4.602}, "sites": [["Ba", "2a", 0, 0, 0], ["Ni", "4j", 0, 0.3077, 0.5], ["N", "8n", 0, 0.332, 0.1289]], "relaxed_in": "r²SCAN", "starting_structure": "a calculated one from the Alexandria database"}, "values": {"filled_shells": {"Ba 5p": {"electrons_per_atom": 6.0, "centre_eV": -14.32, "lower_mark_eV": -14.5, "upper_mark_eV": -13.0}, "Ni 3d": {"electrons_per_atom": 8.6, "centre_eV": -2.23, "lower_mark_eV": -4.0, "upper_mark_eV": -1.1}, "N 2p": {"electrons_per_atom": 3.3, "centre_eV": -7.23, "lower_mark_eV": -9.5, "upper_mark_eV": -2.1}}, "states_at_the_fermi_level_per_eV_per_atom": 0.19, "mean_states_per_eV_per_atom_in_ranges_from_the_fermi_level": {"−1.5 to 0 eV": 0.45, "−0.3 to 0 eV": 0.2, "0 to 0.3 eV": 0.2, "0 to 1.5 eV": 0.4}, "shares_at_the_fermi_level_percent": {"N 2p": 38, "Ni 3d": 34, "Ba 5d": 15, "the rest": 14}, "states_at_the_fermi_level_per_eV_per_atom_of_its_element": {"Ba 5d": 0.2, "Ni 3d": 0.23, "N 2p": 0.13}}, "ground_state": {"method": "r²SCAN", "program": "our DFT code", "energy_above_hull_meV_per_atom": 25, "magnetic_order": "none"}, "notes_on_the_results": {"notes": ["Within 1.5 eV of the Fermi level the density of states, per eV and atom and averaged over about 0.1 eV, is highest (0.93) at the lower end of that range. Within 1.5 eV of the Fermi level it is lowest (0.19) at the Fermi level."]}, "run_times": {"this_property": ["Our DFT code, r²SCAN single point with density of states, 2 runs (7 atoms, 8×8×8 k-mesh, 3,150-point k-mesh for the density of states): 16 s each on 16 vCPUs (AMD EPYC).", "Of these, the runs added for the analysis of the shells (methods run: r²SCAN) used 4.3 vCPU-minutes.", "Of these, the runs added for the analysis of the Fermi level (methods run: r²SCAN) used 4.3 vCPU-minutes.", "A calculation may also rest on runs that weren't added for it."]}}